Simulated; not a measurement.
{"formula": "RbBeCrS3", "space_group": "Cmcm", "property": "band gap", "method": {"name": "HSE06, without phonons or spin–orbit coupling", "program": "dft", "known_error": "In our tests on 44 magnetic insulators of 3d metals, HSE06 missed the measured gap, mostly an edge of absorption, by 0.7 eV on average, and was usually too wide."}, "notes": ["HSE06 can open a false gap in a magnetic chalcogenide, pnictide or intermetallic compound of V, Cr, Fe, Co or Ni that is really a metal, or make a real gap far too wide: in one of our tests three times the measured one.", "Coordinates of k are in the reciprocal axes of the conventional cell.", "The remaining notes are on the crystal's structure and ground state.", "r²SCAN can choose the wrong magnetic order, or give one to a crystal that really has none."], "structure": {"cell": {"a": 3.576, "b": 14.641, "c": 9.413}, "sites": [["Rb", "4c", 0, 0.2587, 0.25], ["Be", "4c", 0, 0.5344, 0.25], ["Cr", "4a", 0, 0, 0], ["S", "4c", 0, 0.9495, 0.25], ["S", "8f", 0, 0.3942, 0.5595]], "relaxed_in": "r²SCAN", "starting_structure": "a calculated one from the Open Quantum Materials Database"}, "values": {"band_gap_eV": 2.36, "gap_type": "indirect", "valence_top_at": "Γ", "conduction_bottom_at": "zone-boundary point k = (0.5, 0.5, 0)", "least_direct_gap_eV": 2.41, "least_direct_gap_at": "Γ"}, "ground_state": {"method": "r²SCAN", "program": "dft", "energy_above_hull_meV_per_atom": 0, "band_gap_eV": 1.64, "magnetic_order": "antiferromagnetic"}, "run_times": {"this_property": ["HSE06 single point (12 atoms, 48 k-points, spin-polarised): 42 s on 16 vCPUs (Intel Xeon)."]}}